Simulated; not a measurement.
{"formula": "KEu2MoO6", "space_group": "C2/m", "property": "magnetic ground state among collinear orders", "method": {"name": "r²SCAN", "program": "dft", "known_error": "On compounds whose moments are Eu's in our tests, it told rightly whether a magnet has a net moment or is an antiferromagnet in 40 of 65, gave a net moment to 25 of the 51 antiferromagnets, and gave moments to all 6 that have no magnetic order. Its competing phases and elements may have used any of our builds. Put on one zero, their energies agreed within 0.13 meV per atom in nine of ten, but about one magnetic run in fifty ended in another state."}, "notes": ["The moments are spins alone, and a site's is that within a sphere whose radius is about 0.4 of its atom's shortest bond.", "A label such as Eu1 counts that element's sites, in the structure's order.", "The polarisation is averaged over about 0.1 eV.", "r²SCAN can make the volume of a compound of divalent Eu 5% too small. It also binds trivalent Eu too weakly, by about 0.6 eV for each Eu atom beyond its usual error, in our test against measurement.", "r²SCAN can choose the wrong magnetic order in a metal."], "caution": "Some of these results are doubtful; see the notes after them.", "structure": {"cell": {"a": 12.564, "b": 5.68, "c": 8.733, "beta": 106.15}, "sites": [["K", "4i", 0.1161, 0, 0.4768], ["Eu", "4i", 0.1273, 0, 0.9333], ["Eu", "4i", 0.4113, 0, 0.8006], ["Mo", "4i", 0.3428, 0, 0.2959], ["O", "4g", 0, 0.2501, 0], ["O", "4i", 0.3251, 0, 0.491], ["O", "8j", 0.0499, 0.2733, 0.7019], ["O", "8j", 0.2412, 0.2257, 0.174]], "relaxed_in": "r²SCAN", "starting_structure": "a guess, made by putting other elements into another crystal's structure, and relaxing or resizing it with learned potentials"}, "values": {"magnetic_order": "ferromagnetic", "kind_of_order_is_decided_in_this_method": false, "net_moment_μB_per_formula_unit": 13.0, "magnetisation_T": 1.01, "site_moments_μB": {"Eu1": 6.27, "Eu2": 6.3, "Mo": 0.04, "O1": -0.08}, "spin_polarisation_at_fermi_level_percent": 100, "whole_band_gap_of_the_insulating_spin_eV": 3.0, "list_of_orders": [{"order": "parallel spins", "energy_meV_per_magnetic_atom": 0}, {"order": "spins opposed in none of the Eu2–Eu2 pairs at 3.58 Å, none of the Eu1–Eu1 pairs at 3.70 Å, none of the Eu1–Eu2 pairs at 3.79 Å, none at 4.05 Å and all of the Eu2–Eu2 pairs at 6.25 Å", "energy_meV_per_magnetic_atom": 1.8}, {"order": "spins opposed in none of the Eu2–Eu2 pairs at 3.58 Å, none of the Eu1–Eu1 pairs at 3.70 Å, none of the Eu1–Eu2 pairs at 3.79 Å, all at 4.05 Å and none of the Eu2–Eu2 pairs at 6.25 Å", "energy_meV_per_magnetic_atom": 5.0}, {"order": "spins opposed in all of the Eu2–Eu2 pairs at 3.58 Å, none of the Eu1–Eu1 pairs at 3.70 Å, half of the Eu1–Eu2 pairs at 3.79 Å, all at 4.05 Å and all of the Eu2–Eu2 pairs at 6.25 Å", "energy_meV_per_magnetic_atom": 8.2}]}, "ground_state": {"method": "r²SCAN", "program": "dft", "energy_above_hull_meV_per_atom": 0}, "notes_on_the_results": {"notes": ["By their coarse meshes of k-points, the list's energies can be several meV off.", "Its Eu has a moment of about 6 μB, which marks it as trivalent, or nearly so. The real trivalent ion has no moment in its ground state, since its orbital moment, which is left out here, cancels its spin. r²SCAN also puts its one empty majority-spin 4f level at or just above the Fermi level, which closes any real gap or makes it far too narrow.", "The magnetic order is undecided, since the lowest states are too close to rank with confidence. One of them has opposed spins and no net moment, and the values are for another.", "This is the lowest state found from 15 collinear starts. The list's distances and energies, per Eu, are from rougher runs with fewer k-points, on the structure relaxed from parallel spins. With the full k-points, and relaxed only where that promised a gain, the best other state lies 1.8 meV per Eu higher. The list leaves out further states, from +5.3 up.", "It is a half-metal, with its gap in the minority spin. r²SCAN puts europium's filled 4f states too high, which often closes a gap, and then makes its magnetic order and spin polarisation unreliable. In that functional the crystal's electrons nearly fill whole bands, so the real one may well be a semiconductor."]}}